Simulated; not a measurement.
{"what": "The passage of one Au atom through monolayer 1H-WS₂ with two neighbouring empty S columns.", "series": ["Metals through monolayer 1H-WS₂ with two neighbouring empty S columns (the metal changes)", "Au through openings in monolayer 1H-WS₂ (the opening changes)"], "method": "Plane-wave PAW DFT in our DFT code, with a smooth cutoff about 420 eV, Gaussian smearing of 0.01 eV, a dipole correction and a search for lower electronic states at each minimum and top. Structures, and every value that names no other method, are from r²SCAN+rVV10 on Γ alone, at its own lattice constant. The values of HSE06+rVV10, rev-vdW-DF2, RPBE are single points at those structures, and not their own minima or saddles. HSE06's rVV10 has our DFT code's own fitted damping. RPBE has no dispersion. Each value under energies includes the change that r²SCAN+rVV10 gave on a Γ-centred 3×3 k-mesh. The periodic cell is neutral, with one guest, and the sheet free-standing, with no substrate, metal film or field. Energies are static, with no zero-point or thermal terms, and with collinear spin and no spin–orbit coupling.", "search": "The learned potential PET-MAD-S 1.6 proposed the structures: it dropped the atom on up to ten spots of each face (or of one, where they're alike) and put it at 16 random places in the sheet, all within 3.0 Å of the defect's middle, and relaxed 11 ways through, of which 3 had their minima relaxed in DFT. The minima and tops given here were then relaxed in r²SCAN+rVV10, with every atom free and the cell fixed, the tops by a climbing elastic band. The atom was also dropped into the widest channel in r²SCAN+rVV10 itself. The path is the lowest over all those hops, which may be joined through copies by symmetry. Hops that looked far lower than the highest weren't climbed. No path was tried on which the atom stays behind in place of one of the sheet's, so a lower route may exist.", "lab_check": "The barriers are unchecked, as we found no measured one for a metal's passage through a known opening. Against related measurements, mostly on supported sheets or bulk crystals, r²SCAN+rVV10 missed two of our marks. Taking a top under the free atom's energy plus 0.3 eV as passable, it gave 4 of 5 reported outcomes (3 of them inferred with DFT's help), but not the only one that was blocked, Au at bilayer silica. For K on graphene it gave a binding 46% (0.46 eV) stronger, and a height just over 7% lower, than those on graphite, against marks of 25% and 7%. It met our marks on 6 bond lengths in graphene's holes (1.2% off on average; 4 are EXAFS fits of N-doped carbon powders) and on adatoms' sites and magnetism (5 of 6 right, but not Co's site).", "known_errors": "The search can miss a lower path or minimum. A second one, with other random starts and twice the effort, moved 5 of 58 random cases' barriers by over 0.1 eV: one down by 0.4 eV (53%), and four up by 8 to 14%. Another learned potential led DFT to a barrier over 0.1 eV lower in 2 of 27 (by 4 to 5%), and to such a deeper minimum in 1 of 28 (by 7% of its binding). Cells about twice as large moved 10 barriers by 0.05 eV on average (1.5% of their mean, but 45% of the smallest), and their binding energies by up to 7%, though the cases that depend most on the k-mesh weren't among them. In 4 cases VASP, on the same structures, differed by up to 0.02 eV in the barrier (at most 8%) and up to 0.13 eV in the binding energy (29% of that one).", "definitions": "A minimum counts if the guest has pulled none of the sheet's atoms from its place and lies within 3.8 Å of the defect's axis, or else only where no other was found. A landing is the lowest such one that an atom dropped from that side relaxed into, which can lie within the sheet, or at which the proposed paths stopped at over 2.1 Å from the middle on that side, if the way from there has the same top. A barrier is the path's top over that landing, so it leaves out the energy to get away again afterwards. The binding energy is the free atom's and the empty sheet's, less that of the deepest minimum that counts, which needn't lie on the path. A height is over the sheet's middle plane, as that lies about the atom. The solid metal is fcc Au.", "empty_sheet": {"cell": "W27S50", "unstrained_lattice_constant_A": 3.17, "faces_are_alike": true, "widest_straight_channel_radius_to_the_nuclei_A": 1.65, "cell_moment_muB": {"r²SCAN+rVV10": 0.0, "HSE06+rVV10": 0.0, "rev-vdW-DF2": 0.0, "RPBE": 0.0}, "highest_filled_and_lowest_empty_level_from_the_upper_vacuum_eV": {"r²SCAN+rVV10": [-5.85, -5.03], "HSE06+rVV10": [-6.12, -4.89]}, "about": "This is the lowest form that was found from starts near the plain cut. One whose atoms have hopped to other sites could be lower.", "largest_move_as_the_opening_relaxed_A": 0.28}, "free_atom_moment_muB": {"r²SCAN+rVV10": 1.0, "HSE06+rVV10": 1.0, "rev-vdW-DF2": 1.0, "RPBE": 1.0}, "energies": {"barrier_from_above_eV": {"r²SCAN+rVV10": 2.91, "HSE06+rVV10": 3.01, "rev-vdW-DF2": 3.14, "RPBE": 3.49}, "binding_energy_eV": {"r²SCAN+rVV10": 3.41, "HSE06+rVV10": 3.4, "rev-vdW-DF2": 3.02, "RPBE": 2.07}, "top_over_the_free_atom_eV": {"r²SCAN+rVV10": -0.5, "HSE06+rVV10": -0.39, "rev-vdW-DF2": 0.11, "RPBE": 1.42}, "deepest_minimum_over_the_solid_metal_eV": {"r²SCAN+rVV10": 0.41}, "top_over_the_solid_metal_eV": {"r²SCAN+rVV10": 3.32}, "deepest_minimum_over_an_adatom_on_the_perfect_sheet_eV": {"r²SCAN+rVV10": -2.44, "HSE06+rVV10": -2.67, "rev-vdW-DF2": -2.2, "RPBE": -1.81}, "top_over_an_adatom_on_the_perfect_sheet_eV": {"r²SCAN+rVV10": 0.47, "HSE06+rVV10": 0.34, "rev-vdW-DF2": 0.93, "RPBE": 1.67}}, "agreement": {"barrier_from_above": "The 4 functionals span 0.58 eV (20% of r²SCAN+rVV10's value), and agree on the sign.", "binding_energy": "The 4 functionals span 1.34 eV (39% of r²SCAN+rVV10's value), and agree on the sign.", "top_over_the_free_atom": "The 4 functionals span 1.92 eV (384% of r²SCAN+rVV10's value), and differ in sign."}, "rates": {"about": "log₁₀ of the passages a second of an atom at the upper landing, by Arrhenius's law with an assumed, and not calculated, attempt frequency of 10¹³ per second. It leaves out getting away on the far side, and the atom's leaving by easier ways.", "at_100_C": {"r²SCAN+rVV10": -26.3, "HSE06+rVV10": -27.7, "rev-vdW-DF2": -29.4, "RPBE": -34.1, "spread_in_decades": 7.8}, "at_400_C": {"r²SCAN+rVV10": -8.8, "HSE06+rVV10": -9.5, "rev-vdW-DF2": -10.5, "RPBE": -13.1, "spread_in_decades": 4.3}}, "landing_from_above": {"height_A": 2.08, "nearest_neighbours_A": {"W": [2.71, 2.72, 2.74]}, "guest_hirshfeld_moment_muB": 0.03, "guest_bader_charge_e": -0.23, "largest_move_of_a_sheet_atom_A": 0.23, "cell_moment_muB": {"r²SCAN+rVV10": 1.0, "HSE06+rVV10": 1.0, "rev-vdW-DF2": 1.0, "RPBE": 1.0}, "highest_filled_and_lowest_empty_level_from_the_upper_vacuum_eV": {"r²SCAN+rVV10": [-5.22, -4.8], "HSE06+rVV10": [-5.51, -4.65]}}, "top_of_the_path": {"height_A": 0.0, "nearest_neighbours_A": {"W": [2.34, 2.52, 2.59]}, "guest_hirshfeld_moment_muB": 0.07, "guest_bader_charge_e": -0.41, "sheet_bonds_opened": ["S–W from 2.51 to 4.77 Å", "S–W from 2.51 to 4.77 Å"], "sheet_bonds_made": ["S–W from 3.65 to 2.37 Å", "S–W from 3.65 to 2.37 Å"], "largest_move_of_a_sheet_atom_A": 1.76, "cell_moment_muB": {"r²SCAN+rVV10": 1.0, "HSE06+rVV10": 1.0, "rev-vdW-DF2": 1.0, "RPBE": 1.0}, "highest_filled_and_lowest_empty_level_from_the_upper_vacuum_eV": {"r²SCAN+rVV10": [-5.57, -5.2], "HSE06+rVV10": [-5.83, -5.07]}, "energy_of_bending_the_sheet_alone_eV": 2.45}, "lower_minimum_with_an_atom_of_the_sheet_out_of_its_place": {"under_the_deepest_that_counts_eV": 0.12, "height_A": 1.9, "from_the_axis_A": 2.67, "nearest_neighbours_A": {"W": [2.71, 2.71, 2.74]}, "sheet_bonds_opened": ["S–W from 2.39 to 3.89 Å", "S–W from 2.51 to 5.07 Å"], "sheet_bonds_made": ["S–W from 3.65 to 2.38 Å", "S–W from 4.74 to 2.41 Å"]}, "path": {"about": "From above to below, in r²SCAN+rVV10, without the finer mesh. Energies count from the landing from above, and the images' include the smearing's entropy.", "steps": [{"minimum_eV": 0.0, "height_A": 2.08, "nearest_neighbours_A": {"W": [2.71, 2.72, 2.74]}}, {"hop": "a copy of another by symmetry", "top_eV": 2.56, "images_height_A": [2.08, 2.9, 3.71, 3.72, 3.58, 3.53, 3.73, 3.05, 2.51], "images_eV": [0.0, 1.99, 2.45, 2.29, 2.43, 2.44, 2.29, 2.56, 2.16], "images_cell_moment_muB": [1.0, 1.0, 1.0, 1.0, 1.0, 1.0, 1.0, 1.0, 1.0], "its_dips_relaxed": [{"minimum_eV": 2.29, "height_A": 3.72, "nearest_neighbours_A": {"S": [2.27]}}, {"minimum_eV": 2.29, "height_A": 3.72, "nearest_neighbours_A": {"S": [2.27]}}]}, {"minimum_eV": 2.16, "height_A": 2.51, "nearest_neighbours_A": {"S": [2.3], "W": [2.76]}}, {"hop": "climbed", "top_eV": 2.32, "images_height_A": [2.51, 2.3, 2.01, 1.92, 1.89, 1.83, 1.75, 1.62, 1.47], "images_eV": [2.16, 2.32, 1.77, 0.23, -0.12, 0.66, 0.71, 1.74, 1.59], "images_cell_moment_muB": [1.0, 1.0, 1.0, 1.0, 1.0, 1.0, 1.0, 1.0, 1.0], "its_dips_relaxed": [{"minimum_eV": -0.12, "height_A": 1.9, "nearest_neighbours_A": {"W": [2.71, 2.71, 2.74]}}]}, {"minimum_eV": 1.59, "height_A": 1.46, "nearest_neighbours_A": {"S": [2.43], "W": [2.54, 2.66, 2.84]}}, {"hop": "climbed", "top_eV": 2.87, "images_height_A": [1.46, 1.21, 0.61, 0.0, -0.67, -1.18, -1.47], "images_eV": [1.59, 1.75, 2.52, 2.87, 2.43, 1.77, 1.59], "images_cell_moment_muB": [1.0, 1.0, 1.0, 1.0, 1.0, 1.0, 1.0]}, {"minimum_eV": 1.59, "height_A": -1.47, "nearest_neighbours_A": {"S": [2.43], "W": [2.54, 2.66, 2.84]}}, {"hop": "a copy of another by symmetry", "top_eV": 2.32, "images_height_A": [-1.47, -1.62, -1.75, -1.83, -1.89, -1.92, -2.01, -2.3, -2.51], "images_eV": [1.59, 1.74, 0.71, 0.66, -0.12, 0.23, 1.77, 2.32, 2.16], "images_cell_moment_muB": [1.0, 1.0, 1.0, 1.0, 1.0, 1.0, 1.0, 1.0, 1.0], "its_dips_relaxed": [{"minimum_eV": -0.12, "height_A": -1.9, "nearest_neighbours_A": {"W": [2.71, 2.71, 2.74]}}]}, {"minimum_eV": 2.16, "height_A": -2.51, "nearest_neighbours_A": {"S": [2.3], "W": [2.76]}}, {"hop": "climbed", "top_eV": 2.56, "images_height_A": [-2.51, -3.05, -3.73, -3.53, -3.58, -3.72, -3.71, -2.9, -2.08], "images_eV": [2.16, 2.56, 2.29, 2.44, 2.43, 2.29, 2.45, 1.99, 0.0], "images_cell_moment_muB": [1.0, 1.0, 1.0, 1.0, 1.0, 1.0, 1.0, 1.0, 1.0], "its_dips_relaxed": [{"minimum_eV": 2.29, "height_A": -3.72, "nearest_neighbours_A": {"S": [2.27]}}, {"minimum_eV": 2.29, "height_A": -3.72, "nearest_neighbours_A": {"S": [2.27]}}]}, {"minimum_eV": 0.0, "height_A": -2.08, "nearest_neighbours_A": {"W": [2.71, 2.72, 2.74]}}], "crosses_this_far_from_the_axis_A": 2.9, "higher_paths_tops_eV": [2.95, 3.27, 3.27]}, "structures": {"about": "Cartesian positions in Å, from r²SCAN+rVV10, of the guest and of 24 of the sheet's atoms about its way.", "cell": [[14.265, 8.236, 0.0], [-14.265, 8.236, 0.0], [0.0, 0.0, 17.0]], "empty": ["W 3.91 -3.17 0.00", "W 2.15 -0.56 0.00", "S 3.81 -1.35 1.55", "S 3.81 -1.35 -1.55", "W 5.47 -0.45 0.00", "W -0.69 -0.40 0.00", "W -2.21 2.18 0.00", "S -2.34 4.01 1.55", "S -2.34 4.01 -1.55", "W 0.59 2.14 0.00", "S 2.17 1.25 1.56", "S 2.17 1.25 -1.56", "W -0.79 4.97 0.00", "S 0.74 3.97 1.55", "S 0.74 3.97 -1.55", "W 3.87 2.24 0.00", "S 5.49 1.37 1.55", "S 5.49 1.37 -1.55", "W 2.35 4.97 0.00", "S 3.93 4.07 1.55", "S 3.93 4.07 -1.55", "W 0.79 -3.00 0.00", "S -2.14 -1.23 1.59", "S -2.14 -1.23 -1.59"], "landing_from_above": ["Au -0.76 1.21 2.13", "W 3.90 -3.16 0.00", "W 2.17 -0.51 0.03", "S 3.83 -1.34 1.56", "S 3.80 -1.33 -1.55", "W 5.49 -0.45 -0.01", "W -0.65 -0.60 0.10", "W -2.24 2.21 0.06", "S -2.36 4.06 1.58", "S -2.32 4.01 -1.52", "W 0.68 2.21 0.06", "S 2.30 1.30 1.57", "S 2.19 1.28 -1.54", "W -0.78 4.99 0.03", "S 0.79 4.05 1.59", "S 0.75 4.00 -1.53", "W 3.91 2.26 -0.02", "S 5.52 1.37 1.53", "S 5.50 1.36 -1.58", "W 2.36 5.00 0.00", "S 3.96 4.09 1.54", "S 3.94 4.09 -1.58", "W 0.74 -3.00 0.02", "S -2.23 -1.37 1.63", "S -2.15 -1.27 -1.54"], "top_of_the_path": ["Au 2.49 1.49 0.00", "W 3.93 -3.19 0.00", "W 1.98 -0.98 0.00", "S 3.78 -1.32 1.57", "S 3.78 -1.32 -1.57", "W 5.47 -0.35 0.00", "W -0.56 -0.84 0.00", "W -2.38 2.51 0.00", "S -2.39 4.22 1.60", "S -2.39 4.22 -1.60", "W 0.01 2.23 0.00", "S 0.62 0.43 1.62", "S 0.62 0.43 -1.62", "W -0.79 5.05 0.00", "S 0.74 3.94 1.54", "S 0.74 3.94 -1.54", "W 4.51 2.67 0.00", "S 5.72 1.43 1.61", "S 5.72 1.43 -1.61", "W 2.46 4.93 0.00", "S 4.11 4.30 1.64", "S 4.11 4.30 -1.64", "W 0.81 -3.29 0.00", "S -2.24 -1.36 1.59", "S -2.24 -1.36 -1.59"]}, "run_times": ["relaxation with r²SCAN+rVV10 in our DFT code (3 atoms): 5 s on 8 vCPUs (AMD EPYC).", "starting structures, relaxed by the learned potential PET-MAD-S 1.6 (77 atoms): 58 s on 4 vCPUs (AMD EPYC).", "r²SCAN+rVV10 relaxations in our DFT code, with searches for lower electronic states, 33 runs (77 to 78 atoms): 67 to 437 s each on 16 vCPUs (AMD EPYC, Intel Xeon).", "a search for resting places and paths, by the learned potential PET-MAD-S 1.6 (78 atoms): 1,992 s on 8 vCPUs (AMD EPYC).", "r²SCAN+rVV10 climbing elastic band in our DFT code, with a search for lower electronic states at its top, 12 runs (78 atoms): 697 to 2,851 s each on 16 vCPUs (AMD EPYC, Intel Xeon).", "single points in our DFT code, with searches for lower electronic states, by r²SCAN+rVV10, rev-vdW-DF2, RPBE, 4 runs (1 to 78 atoms): 47 to 763 s each on 16 vCPUs (AMD EPYC).", "HSE06+rVV10 single point in our DFT code, started from r²SCAN+rVV10's, with searches for lower electronic states, 4 runs (1 to 78 atoms): 10 to 35 s each on one H200.", "single points in our DFT code, with searches for lower electronic states, by r²SCAN+rVV10 (77 atoms): 170 s on 16 vCPUs (AMD EPYC).", "r²SCAN+rVV10 relaxation of the solid metal in our DFT code (1 atoms): 17 s on 8 vCPUs (AMD EPYC)."]}